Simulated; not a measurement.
{"formula": "Cs3Li2CeCl9", "space_group": "P-3m1", "property": "effective masses", "method": {"name": "r²SCAN+rVV10 without spin–orbit coupling or phonons, as the bare bands' conductivity masses, averaged over each edge's carriers at 300 K", "program": "The DFT code and BoltzTraP2 26.3.1"}, "notes": ["A carrier's mass is the harmonic mean over directions.", "The distance to the next band is the least at one k-point, among the states within 0.1 eV of the edge.", "A density-of-states mass gives the effective density of states at 300 K, and can lie under the conductivity mass where a band isn't parabolic.", "Values are capped at 50 mₑ. A heavier mass is only rough, and the interpolation's noise can make it far too light."], "caution": "Some of these results are doubtful; see the notes after them.", "values": {"electron_mass_mₑ": "over 50", "electron_masses_by_direction_mₑ": {"in the ab plane": "over 50", "along c": "over 50"}, "electron_density_of_states_mass_mₑ": 31, "effective_density_of_conduction_states_at_300_K_per_cm3": 4.4e+21, "conduction_bottom_at": "A", "distance_to_the_next_conduction_band_eV": 0.18, "hole_mass_mₑ": 2.9, "hole_masses_by_direction_mₑ": {"in the ab plane": 1.9, "along c": "over 50"}, "hole_density_of_states_mass_mₑ": 6.4, "effective_density_of_valence_states_at_300_K_per_cm3": 4.1e+20, "valence_top_at": "A", "distance_to_the_next_valence_band_eV": 0.0}, "structure": {"cell": {"a": 7.344, "c": 9.141}, "sites": [["Cs", "1a", 0, 0, 0], ["Cs", "2d", "1/3", "2/3", 0.3069], ["Li", "2d", "1/3", "2/3", 0.8927], ["Ce", "1b", 0, 0, 0.5], ["Cl", "3e", 0.5, 0, 0], ["Cl", "6i", 0.1687, 0.8313, 0.6638]], "relaxed_in": "r²SCAN+rVV10", "starting_structure": "a calculated one from the Alexandria database"}, "ground_state": {"method": "r²SCAN+rVV10", "program": "dft", "energy_above_hull_meV_per_atom": 11, "magnetic_order": "none"}, "notes_on_the_results": {"notes": ["Electrons, whose edge lies at A: 56000 mₑ in the ab plane and 6300 along c, with a harmonic mean of 15000. Their density-of-states mass, with all bands and valleys, is 31.2 mₑ. At the edge's own wavevector, the next band lies 0.19 eV higher. Among the states within 0.1 eV of the edge, that vertical distance falls to about 0.18 eV.", "Holes, whose edge lies at A: 1.93 mₑ in the ab plane and 100 along c, with a harmonic mean of 2.87. Their density-of-states mass, with all bands and valleys, is 6.43 mₑ. At the edge's own wavevector, the next band lies 0.03 eV lower. Among the states within 0.1 eV of the edge, that vertical distance falls to zero.", "The gap of these bands, 0.94 eV, is well under HSE06's with spin–orbit coupling, 2.18, so their edges may be other states than the real ones, or have other shapes.", "The conduction band may be cerium's 4f, which r²SCAN misplaces.", "The remaining notes are on the crystal's structure and ground state.", "At its size, the gap in r²SCAN+rVV10 is typically 20 to 40% too narrow, by our tests, and can be under half the real one."], "on_the_method": {"known_error": "We have no test on bands as narrow as its electrons', whose masses depend strongly on the functional, and whose real carriers often hop as small polarons."}}, "run_times": {"this_property": ["r²SCAN+rVV10 single point with band energies, 6 runs (15 atoms, 72 k-points): from 7 s (bands at 24 k-points) to 33 s (bands at 320 k-points) on 16 vCPUs (Intel Xeon), summing to 1.9 min.", "BoltzTraP2, band interpolation and Boltzmann transport (15 atoms, 10 bands, 418 irreducible k-points): 10 s on 4 vCPUs (AMD EPYC).", "Together these used 32 vCPU-minutes."]}}